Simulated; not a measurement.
{"formula": "Sc2CrFe3", "space_group": "P6_3/mmc", "property": "vacancy", "of": {"defect": "Fe vacancy", "charge": 0}, "method": {"name": "r²SCAN supercell, relaxed in a fixed cell", "program": "dft", "known_error": "In 25 pure metals the vacancy's energy was 0.3 eV from the measured one on average and up to 1.1 eV off; no alloy or metallic compound was checked, and of magnetic compounds only two oxides, whose O vacancies were 0.3 and 0.9 eV too high."}, "notes": ["It is in a ferrimagnetic supercell of 48 atoms that repeats every 9.6 Å.", "In the compound the chemical potential of Fe is at most its element's, and wherever it is lower, the vacancy costs less by as much.", "The remaining notes are on the crystal's structure and ground state.", "r²SCAN puts the magnetic metals Cr, Fe and Co too low in energy beside many of their compounds, so one that has been made can seem unstable, most of all where that element is among its competing phases.", "r²SCAN can give a metal moments that are too large, or that the real one lacks, and can choose the wrong order."], "structure": {"cell": {"a": 5.04, "c": 8.215}, "sites": [["Sc", "4f", "1/3", "2/3", 0.0647], ["Cr", "2a", 0, 0, 0], ["Fe", "6h", 0.8274, 0.6548, 0.25]], "relaxed_in": "r²SCAN", "starting_structure": "a calculated one from the Alexandria database"}, "values": {"formation_energy_with_its_atom_put_in_its_element_eV": 2.24, "the_same_with_no_atom_moved_eV": 2.37, "element_as": "ferromagnetic bcc Fe (space group Im-3m)", "change_of_net_moment_muB": -3.1}, "ground_state": {"method": "r²SCAN", "program": "dft", "energy_above_hull_meV_per_atom": 85, "magnetic_order": "ferrimagnetic"}, "notes_on_the_results": {"notes": ["Relaxing moves the nearest atoms: 4 Fe by 0.05 Å outwards; 2 Cr by 0.06 Å inwards.", "A learned potential (PET-OMat) gave DFT its first guess, and found no other low minimum by pushing the atoms around this vacancy."]}, "run_times": {"this_property": ["The learned potential PET-OMat, relaxations of a supercell with a vacancy (47 atoms, 1 defect position): 29 s on 16 vCPUs (AMD EPYC).", "r²SCAN relaxation in a fixed cell, 2 runs (3×3×3 k-mesh, spin-polarised): 1.7 min (48 atoms, 4 steps) and 1.8 min (47 atoms, 5 steps) on 16 vCPUs (Intel Xeon).", "r²SCAN single point, 3 runs (spin-polarised): from 50 s (12 atoms, 864 k-points) to 11 min (47 atoms, 6×6×6 k-mesh) on 16 vCPUs (Intel Xeon), summing to 14 min.", "r²SCAN single point (12 atoms, 108 k-points, spin-polarised): 24 s on 4 vCPUs (Intel Xeon).", "Together these used 4.7 vCPU-hours.", "Its runs, timed or not, include those on the perfect crystal, but not any shared ones behind its element's energy."]}}